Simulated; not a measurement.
{"formula": "Cs2Tl3Sb", "space_group": "C2/c", "property": "electric field gradients and quadrupole couplings", "method": {"name": "r²SCAN", "program": "dft", "known_error": "In our tests on 74 crystals, 83 quadrupole couplings of various elements lay typically 10% from the measured ones, and within 25% four times in five, though small ones can be far off."}, "notes": ["The gradients are for atoms at rest. Vzz is the tensor's principal value of largest size. A coupling is the size of eQVzz/h, for the isotope's tabulated quadrupole moment Q (Stone, IAEA, INDC(NDS)-0833, 2021). A site's number counts its element's sites in the structure's order.", "Spin–orbit coupling is left out, which can move the gradients at and beside Tl and Sb. In our tests it moved some heavy elements' by next to nothing, and Bi's in Bi₂Se₃ by over half.", "We haven't compared a gradient at Tl1 and Tl2 with measurement, so the known error doesn't cover it."], "caution": "Some of these results are doubtful; see the notes after them.", "structure": {"cell": {"a": 15.021, "b": 8.112, "c": 9.068, "beta": 107.53}, "sites": [["Cs", "8f", 0.1565, 0.0049, 0.0786], ["Tl", "4e", 0, 0.3071, 0.25], ["Tl", "8f", 0.1198, 0.4965, 0.5594], ["Sb", "4e", 0, 0.6864, 0.25]], "relaxed_in": "r²SCAN", "starting_structure": "a calculated one from the Alexandria database"}, "values": {"sites": {"Cs": {"Vzz_1e21_V_per_m2": -3.9, "asymmetry": 0.78, "isotope": "133Cs", "quadrupole_coupling_size_MHz": 0.323, "highest_NQR_line_MHz": 0.065}, "Tl1": {"Vzz_1e21_V_per_m2": 17.1, "asymmetry": 0.54}, "Tl2": {"Vzz_1e21_V_per_m2": 7.31, "asymmetry": 0.14}, "Sb": {"Vzz_1e21_V_per_m2": -16.1, "asymmetry": 0.82, "Vzz_axis": "at 90° to its shortest bond (to Tl)", "isotope": "121Sb", "quadrupole_coupling_size_MHz": 211, "highest_NQR_line_MHz": 57.6}}}, "ground_state": {"method": "r²SCAN", "program": "dft", "energy_above_hull_meV_per_atom": 24, "magnetic_order": "none"}, "notes_on_the_results": {"notes": ["By Löwdin's projections, Sb's p orbital along the axis of Vzz holds 1.28 electrons, and the two across it 1.08 each on average. These counts move charge from anions to cations, so they compare only between sites with like neighbours, and to about 0.03 electron. In our tests an imbalance of under 0.2 electron followed the gradient poorly.", "At Cs, Tl1 and Tl2, a coarser mesh of k-points may change the gradient by up to a quarter, or by 0.04 × 10²¹ V/m² where it is small.", "Where the asymmetry is near 1, Vzz's sign and axis say little."]}, "run_times": {"this_property": ["r²SCAN single point with electric field gradients, 2 runs (12 atoms): 21 s (180 k-points) and 41 s (384 k-points) on 16 vCPUs (Intel Xeon).", "r²SCAN single point (12 atoms, 180 k-points): 47 s on 16 vCPUs (Intel Xeon).", "Together these used 29 vCPU-minutes."]}}